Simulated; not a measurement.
{"formula": "Cu2GeTe3", "space_group": "Fdd2", "property": "plasma frequency and Fermi velocity", "method": {"name": "r²SCAN+rVV10", "program": "The DFT code and BoltzTraP2 26.3.1", "known_error": "In our tests on 28 metals, its plasma frequencies missed the measured ones by 13% in the median and were mostly too high, most of all in the magnets Fe and FeSn, at 1.7 and 2.6 times the measured."}, "notes": ["BoltzTraP2 interpolated the bands from 433 irreducible k-points. The sums over the Fermi surface are at 300 K, without spin–orbit coupling. The plasma frequency is Drude's, unscreened. All electrons are taken to have one mean free path λ, which isn't calculated. Correlations that make electrons heavier are left out.", "The remaining notes are on the crystal's structure and ground state.", "r²SCAN+rVV10 puts Cu's and Ag's filled d levels too high, so such a compound's gap is typically 0.6 to 1.1 eV too narrow, and can close."], "caution": "Some of these results are doubtful; see the notes after them.", "structure": {"cell": {"a": 8.427, "b": 25.269, "c": 11.893}, "sites": [["Cu", "8a", 0, 0, 0], ["Cu", "8a", 0, 0, 0.4954], ["Cu", "16b", 0.0085, 0.168, 0.4931], ["Ge", "16b", 0.0129, 0.3326, 0.4944], ["Te", "16b", 0.0025, 0.2511, 0.8662], ["Te", "16b", 0.0077, 0.4164, 0.8781], ["Te", "16b", 0.0079, 0.0799, 0.8668]], "relaxed_in": "r²SCAN+rVV10", "starting_structure": "a calculated one from the Materials Project"}, "values": {"plasma_frequency_eV": 0.79, "rms_fermi_velocity_1e5_m_per_s": 2.82, "resistivity_times_mean_free_path_1e-16_ohm_m2": 233, "lowest_plasma_frequency_eV": 0.55, "highest_plasma_frequency_eV": 1.0, "resistivity_times_mean_free_path_along_best_axis_1e-16_ohm_m2": 155, "resistivity_times_mean_free_path_along_worst_axis_1e-16_ohm_m2": 434}, "ground_state": {"method": "r²SCAN+rVV10", "program": "dft", "energy_above_hull_meV_per_atom": 19, "magnetic_order": "none"}, "notes_on_the_results": {"notes": ["The plasma frequency is 1.00 eV along a, 0.76 along c and 0.55 along b, with a root mean square of 0.79. On their own k-mesh, these sums have 0.079 states per eV and atom at the Fermi level.", "The resistivity times λ is 155 × 10⁻¹⁶ Ω m² along a, 243 along c and 434 along b, with a harmonic mean of 233.", "In this method it has few carriers, whose number rests on a slight overlap of the bands, so these figures are only rough.", "The remaining notes are on the crystal's structure and ground state.", "Spin–orbit coupling takes the ground state's density of states at the Fermi level from 0.07 to 0.10 per eV per atom."]}, "run_times": {"this_property": ["r²SCAN+rVV10 single point with band energies, 7 runs (24 atoms, 96 k-points): from 63 s (bands at 30 k-points) to 11 min (bands at 433 k-points) on 16 vCPUs (Intel Xeon), summing to 39 min.", "BoltzTraP2, band interpolation and Boltzmann transport, 4 runs (24 atoms, 8 bands): from 2 s (30 irreducible k-points) to 3 s (433 irreducible k-points) on 4 vCPUs, summing to 9 s.", "Together these used 10 vCPU-hours."]}}